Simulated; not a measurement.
{"formula": "OsSb2", "space_group": "Pnnm", "property": "relaxed structure and ground state", "method": {"name": "r²SCAN", "program": "ABINIT 10.8.3", "in_general": "The crystal is relaxed with density functional theory in ABINIT, a plane-wave PAW code, using r²SCAN, a meta-GGA functional, with spin. DFT starts from a learned potential's guess (PET-MAD or PET-OMat) where that lies near the starting structure, and from the starting structure too where the guess goes far. A few collinear magnetic orders are tried wherever a moment survives, and the relaxation keeps the starting symmetry unless such an order lowers it. All this is at 0 K, for perfectly ordered crystals, without zero-point energy, spin–orbit coupling, a Hubbard U or long-range dispersion forces. ABINIT's PAW files are the JTH set, which was made with PBE."}, "values": {"volume_Å3_per_atom": 21.68, "density_g_per_cm3": 11.08, "formation_energy_eV_per_atom": -0.077, "band_gap_eV": 0.49, "least_direct_gap_eV": 0.94, "magnetic_order": "none"}, "structure": {"cell": {"a": 5.965, "b": 6.722, "c": 3.244}, "sites": [["Os", "2a", 0, 0, 0], ["Sb", "4g", 0.1821, 0.3588, 0]], "relaxed_in": "r²SCAN", "starting_structure": "a measured one from the Crystallography Open Database", "before_relaxation": {"space_group": "Pnnm", "cell": {"a": 5.938, "b": 6.696, "c": 3.204}, "sites": [["Os", "2a", 0, 0, 0], ["Sb", "4g", 0.1804, 0.3589, 0]]}}, "measured": ["Measured at 298 K: a = 5.938 Å, b = 6.696 Å and c = 3.204 Å (Bugaris et al., Inorganic Chemistry, 2014; COD 4340967). The relaxed volume is 2.1% larger. In the measured cell, the relaxed fractional coordinates put every atom within 0.01 Å of its measured place."], "notes_on_the_results": {"notes": ["Relaxed OsSb₂: space group Pnnm, 6 atoms in the primitive cell, 21.68 Å³ per atom, 11.08 g/cm³", "Neighbours: Os has 6 Sb (2 at 2.65 and 4 at 2.67 Å) and 2 Os at 3.24 Å. Sb has 3 Os (1 at 2.65 and 2 at 2.67 Å) and 1 Sb at 2.88 Å.", "Formation energy: −0.077 eV per atom, from hcp Os (space group P6_3/mmc) and rhombohedral Sb (space group R-3m).", "Magnetism: no moments survive from a start with parallel spins.", "Band gap (r²SCAN): 0.49 eV, indirect, from the zone-boundary point k = (0.5, 0.5, 0.5) to a point near k = (0, 0, 0.25). The least direct gap is 0.94 eV, at a point near k = (0, 0.23, 0.25). Here k is in the reciprocal axes of the conventional cell."]}, "run_times": {"this_calculation": ["ABINIT, r²SCAN single point, 3 runs (6 atoms): from 1.9 min (32 k-points, spin-polarised, light settings) to 2.3 min (192 k-points) on 16 vCPUs (AMD EPYC), summing to 6.4 min.", "The learned potential PET-OMat, finite-difference Hessian to precondition DFT's relaxation (6 atoms): 10 s on 4 vCPUs (AMD EPYC).", "ABINIT, r²SCAN relaxation (6 atoms, 72 k-points, 4 steps): 5.5 min on 16 vCPUs (AMD EPYC).", "ABINIT, r²SCAN single point with band energies (6 atoms, 160 k-points, bands at 199 k-points): 3.9 min on 16 vCPUs (AMD EPYC).", "Together these used 4.2 vCPU-hours."]}}